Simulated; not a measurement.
{"formula": "LaCuCmO4", "space_group": "I4mm", "property": "band gap", "method": {"name": "HSE06, without phonons or spin–orbit coupling", "program": "dft", "known_error": "We have no test on such magnets, and in our tests on four magnetic dioxides of actinides HSE06 missed the measured gap by 0.3 eV on average."}, "notes": ["Whether the gap is direct is judged in the zone of the magnetic cell, which is twice as large as the crystal's primitive cell and folds its bands.", "HSE06 with spin–orbit coupling isn't set up here for magnets.", "The remaining notes are on the crystal's structure and ground state.", "Rough estimates, from structures that learned potentials relaxed, put some other structures of this formula higher, and DFT didn't calculate them.", "Nearly all the compounds of Cm from which the hull is built are copies of like elements' compounds, so a missing competing phase is likelier than usual.", "r²SCAN binds monovalent Cu in oxides too weakly against divalent Cu and the metal, by about 0.1 eV for each Cu atom in our test against measurement. So it makes Cu₂O unstable against CuO and Cu, though the real one is stable.", "Without a U, r²SCAN can turn an insulating oxide or halide with moments into a metal.", "r²SCAN can give a metal moments that are too large, or that the real one lacks, and can choose the wrong order."], "values": {"band_gap_eV": 1.74, "gap_type": "indirect", "least_direct_gap_eV": 2.09, "band_gap_with_spin_orbit_eV": null}, "structure": {"cell": {"a": 3.956, "c": 12.364}, "sites": [["La", "2a", 0, 0, 0], ["Cu", "2a", 0, 0, 0.3477], ["Cm", "2a", 0, 0, 0.7037], ["O", "4b", 0, 0.5, 0.1063], ["O", "4b", 0, 0.5, 0.3501]], "relaxed_in": "r²SCAN", "starting_structure": "a guess, made by putting other elements into another crystal's structure, with its cell estimated from like compounds, by learned potentials and a fit to DFT's volumes"}, "ground_state": {"method": "r²SCAN", "program": "dft", "energy_above_hull_meV_per_atom": 2, "band_gap_eV": 0.0, "band_gap_with_spin_orbit_eV": 0.0, "magnetic_order": "antiferromagnetic"}, "notes_on_the_results": {"notes": ["The structure was relaxed as a metal's, since r²SCAN leaves it no gap.", "The remaining notes are on the crystal's structure and ground state.", "Spin–orbit coupling takes the ground state's density of states at the Fermi level from 0.23 to 0.49 per eV per atom."]}, "run_times": {"this_property": ["HSE06 single point with band energies (14 atoms, 90 k-points, bands at 5 k-points, spin-polarised): 11 min on 16 vCPUs (Intel Xeon)."]}}